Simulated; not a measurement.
{"formula": "Y3IrPd2Al3", "space_group": "P-62m", "property": "relaxed structure and formation energy", "method": {"name": "r²SCAN", "program": "dft", "known_error": "On alloys and other crystals with few anions or none in our tests, it missed measured formation enthalpies by 0.05 eV per atom and volumes by 1.5% on average. Its competing phases and elements may have used any of our builds. Put on one zero, their energies agreed within 0.13 meV per atom in nine of ten, but about one magnetic run in fifty ended in another state."}, "notes": ["A learned potential took the relaxation's first steps, and DFT finished it. No distortion of lower symmetry was looked for, except any that an order of spins or orbitals brings, so the crystal may be unstable against one.", "The values with spin–orbit coupling rest on a further run, with no atom moved. All the others leave it out.", "The hull is built from a list of measured and predicted phases of these elements, in the same method. Most of those were relaxed by a learned potential and then loosely by DFT, which in a few left the potential's cell as it was.", "In our tests the cohesive energies of 22 transition metals missed by 0.4 eV per atom on average, and a compound carries its elements' errors in proportion.", "The states at the Fermi level are averaged over about 0.1 eV.", "Our list of phases has no other structure of this formula, so none was compared."], "structure": {"cell": {"a": 7.024, "c": 4.146}, "sites": [["Y", "3f", 0.412, 0, 0], ["Ir", "1a", 0, 0, 0], ["Pd", "2d", "1/3", "2/3", 0.5], ["Al", "3g", 0.7707, 0, 0.5]], "relaxed_in": "r²SCAN", "before_relaxation": {"source": "a calculated one from the Open Quantum Materials Database", "space_group": "P-62m", "cell": {"a": 7.159, "c": 4.041}, "sites": [["Y", "3f", 0.4105, 0, 0], ["Ir", "1a", 0, 0, 0], ["Pd", "2d", "1/3", "2/3", 0.5], ["Al", "3g", 0.766, 0, 0.5]]}}, "values": {"formation_energy_eV_per_atom": -0.94, "energy_above_hull_meV_per_atom": 8, "cohesive_energy_eV_per_atom": 5.21, "band_gap_eV": 0.0, "states_at_fermi_level_per_eV_per_atom": 0.53, "unenhanced_sommerfeld_coefficient_mJ_per_K2_per_mol_of_atoms": 1.25, "density_g_per_cm3": 7.06, "volume_Å3_per_atom": 19.68, "magnetic_order": "none", "formation_energy_with_spin_orbit_eV_per_atom": -0.938, "band_gap_with_spin_orbit_eV": 0.0, "states_at_fermi_level_with_spin_orbit_per_eV_per_atom": 0.53, "dimensions_of_bonding": 3, "is_polar": false, "nearest_neighbours_Å": {"Ir–Al": 2.63, "Pd–Al": 2.78, "Y–Ir": 2.89}, "neighbours": {"Y": "1 Ir at 2.89 Å, 4 Pd at 2.96 Å, 6 Al at 3.26 Å and 4 Y at 3.67 Å", "Ir": "6 Al at 2.63 Å and 3 Y at 2.89 Å", "Pd": "3 Al at 2.78 Å and 6 Y at 2.96 Å", "Al": "2 Ir at 2.63 Å, 2 Pd at 2.78 Å, 2 Al at 2.79 Å and 6 Y at 3.26 Å"}, "lowest_mixture_of_other_formulas": [{"formula": "YPdAl", "space_group": "Pnma", "share_of_atoms": 0.667, "formation_energy_eV_per_atom": -0.916, "structure_is_from": "the Materials Project"}, {"formula": "YIrAl", "space_group": "Pnma", "share_of_atoms": 0.333, "formation_energy_eV_per_atom": -1.014, "structure_is_by_analogy": true}], "energy_above_that_mixture_meV_per_atom": 8}, "notes_on_the_results": {"notes": ["The formation energy is relative to hcp Y (ferromagnetic in r²SCAN, unlike the real metal; the moments lower that metal by about 40 meV per Y atom), fcc Ir, fcc Pd (ferromagnetic in r²SCAN, unlike the real metal; the moments lower that metal by about 10 meV per Pd atom) and fcc Al.", "No lower state came from starting with parallel or opposed spins."]}, "run_times": {"relaxation_and_ground_state": ["The learned potential PET-MAD, first guess at the structure, which DFT may not use (9 atoms): 17 s on 4 vCPUs (AMD EPYC).", "r²SCAN single point, 11 runs: from 5 s (9 atoms, 225 k-points, light settings) to 32 s (18 atoms, 5×5×5 k-mesh, spin-polarised, light settings) on 4 vCPUs (AMD EPYC), summing to 2.6 min.", "r²SCAN single point, 3 runs (18 atoms, spin-polarised, light settings): from 20 s (180 k-points) to 28 s (162 k-points) on 16 vCPUs (AMD EPYC), summing to 72 s.", "r²SCAN relaxation (9 atoms, 243 k-points, 6 steps): 27 s on 4 vCPUs (AMD EPYC).", "r²SCAN single point with band energies (9 atoms, 360 k-points, bands at 134 k-points): 11 s on 16 vCPUs (AMD EPYC).", "r²SCAN single point with density of states (9 atoms, 112 k-points, 896-point k-mesh for the density of states): 10 s on 4 vCPUs (AMD EPYC).", "r²SCAN+SOC single point with density of states (9 atoms, 112 k-points, 896-point k-mesh for the density of states): 18 s on 16 vCPUs (AMD EPYC).", "Together these used 41 vCPU-minutes."]}}